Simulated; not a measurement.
{"reaction": "[Cd(C₆H₅O₇)(H₂O)₅]⁻ ⇌ [Cd(C₆H₅O₇)(OH)(H₂O)₂]²⁻ + 2 H₂O + H⁺", "what": "Loss of a proton from Cd(II) with 1 × citrate, at a net charge of −1", "ligand": {"name": "citrate", "as_a_neutral_molecule": "C₆H₈O₇", "SMILES_without_its_movable_protons,_and_with_its_donors_numbered": "[O-:1]C(CC([O-:4])=[O:5])(CC([O-:6])=[O:7])C([O-:2])=[O:3]"}, "about": "An equilibrium in water at 25 °C and infinite dilution, of the sort that decides what wet etches, cleans and polishes dissolve and keep in solution. A complex here has one central atom, and is given in its lowest form found, with whatever number of bound waters that has. Ions and ligands are crossed to fill series, so many of these species would really precipitate, polymerise or react further, or form too slowly to be seen, and none of that is considered.", "series": ["Loss of a proton from M(II) with 1 × citrate, at a net charge of −1", "Loss of a proton from Cd(II) with 1 × L, at a net charge of −1", "Loss of a proton from Cd(II) with n × citrate, at a net charge of +2 − 3n", "Loss of a proton from Cd(II) with 1 × citrate, at a net charge of q"], "method": {"solvent": "There are two models of the water, both inside a continuum. The fuller one gives each solute 12 explicit outer waters, beyond any that are bound to its centre. The other has no outer waters. The continuum has no hydrogen bonds, and hydrates small or highly charged ions too weakly, so without outer waters a reaction that neutralises charge is often too favourable by many powers of ten.", "structures": "The learned potential OrbMol-v2, with a cheap continuum and corrections from DFT, searched the number of bound waters, the donors, the protons' places, the shape and the conformation. The lowest forms were then relaxed in B3LYP-D4 by PySCF, in C-PCM water with SMD's radii, with def2-SVP on H to F, def2-TZVP on heavier atoms (less the main groups' f functions), and diffuse functions on N, chalcogens and halogens. They were ranked by their free energy in ωB97M-V, the main method, less 8 kJ/mol for each bound water, which is our estimate of its gain from outer waters. The lowest was given outer waters, as were any close second and any likely form with one or two more bound waters, which may last only among outer ones. The lowest of those was then taken, by that method and the potential's vibrations, or by DFT's own where those were in doubt. It's used in every method. The model with no outer waters uses the form from which that cluster was begun, which needn't be its own lowest. Except under its clusters, a species is described below as it is with no outer waters.", "outer_waters": "The learned potential searched about 250 arrangements of the outer waters on that form, and B3LYP-D4 relaxed the whole of the likeliest cluster in which the solute keeps its protons and ligands. Its vibrations are from one-sided differences of DFT's forces, less the potential's estimate of their anharmonic error. A solute X has the chemical potential of X(H₂O)₁₂, less that of (H₂O)₁₂ at a twelfth of the liquid's concentration. One minimum so stands for the liquid's many arrangements. Bound waters may come off as it relaxes, which leaves more than 12 outer ones, and those further ones are subtracted at water's own chemical potential. The solute's conformation isn't searched again among the waters, so it may keep an inner hydrogen bond that they would really open. A free ligand, or an ion with only water's ligands, usually has the mean of two or three independent searches. Any CCSD(T) value with outer waters is ωB97M-V's, plus what CCSD(T) changes in the reaction without them, in which each proton is for this counted as H₃O⁺ less H₂O. There is none if a species has another form among the waters.", "free_energies": "All methods share the terms for nuclear motion: a rigid rotor with B3LYP-D4's unscaled harmonic vibrations, from differences of its forces, with Grimme's free-rotor entropy for modes under about 100 cm⁻¹. Small imaginary wavenumbers, which waters' nearly free turns often give, count as real. The terms include the spin's multiplicity and the symmetry number, which for a complex and its clusters is that of its donors on the nearest ideal polyhedron, halved if it's chiral and its ligand isn't. A linear complex has the whole molecule's, if that is larger. Other forms, conformers and orbital degeneracy aren't counted. Solutes are at 1 mol/L, and water is the pure liquid.", "energies": "Final energies are single points by PySCF, in the def2-TZVPD basis with density fitting, in SMD's continuum of water at 25 °C, with SMD18's radii for Br and I and at least 2 Å for each metal. Elements past Kr have def2's scalar-relativistic core potentials, and there is no other relativity, no spin–orbit coupling and no counterpoise correction. The second continuum is C-PCM, with 1.2 times the van der Waals radii (1.32 Å for H, and at least 2.4 Å for metals) and no surface tensions. The values in a vacuum are on the same structures. There most ions with two or more negative charges don't bind their last electrons, which only the basis holds in.", "water": "With outer waters, a water molecule's chemical potential is the step from (H₂O)₁₂ to (H₂O)₁₃, by the means of about 16 searches of each. Without them, it's that of one molecule in the continuum, at 55.34 mol/L.", "protons": "With outer waters, the proton's chemical potential is calculated, as the step from (H₂O)₁₂ to H⁺(H₂O)₁₂. Without them it isn't calculated: its hydration free energy is −1112.5 kJ/mol, which Tissandier and colleagues derived from measurements (as given by Kelly, Cramer and Truhlar, J. Phys. Chem. B 111, 408).", "properties": "Charges, spins and Wiberg's bond orders are of ωB97M-V's orbitals in SMD, in intrinsic atomic orbitals that are built on the free atoms' Hartree–Fock orbitals. The frontier levels are that calculation's too, where the lowest empty one is often a diffuse state, and the dipole is about the centre of mass.", "tests": "Of 464 species that were searched again with twice the starts, 13 came out over 14 kJ/mol lower with outer waters, which is 2.5 powers of ten in a constant, and 13 as much higher. The largest fall was 25 kJ/mol. Of 925 searches of outer waters on ions that had several, 1 ended over 25 kJ/mol above their middle one, or the lower of two. Such a stray is left out, but wouldn't be noticed in a complex with a ligand, which nearly always has only one. In 189 reactions with no outer waters, ωB97M-V/def2-QZVPPD was 2.9 kJ/mol from the main method on average (4.2% of their free energies' mean size). In 189 reactions with no outer waters, ωB97M-V by Psi4 was 0.9 kJ/mol from the main method on average (1.3% of their free energies' mean size).", "runs": "The runs below include those on rival forms, whose warnings needn't apply to the forms that are used."}, "results": [{"model": "with 12 outer waters", "equation": "[Cd(C₆H₅O₇)(H₂O)₅]⁻ ⇌ [Cd(C₆H₅O₇)(OH)(H₂O)₂]²⁻ + 2 H₂O + H⁺", "known_error": "Against 183 pKa values of complexes and oxoacids that were measured, or follow from measured constants, ωB97M-V's values with 12 outer waters were 1.6 powers of ten off on average (26% of their mean size), with a mean error of −0.3. The other methods' average misses were: PBE0-D3(BJ) 2.2, r²SCAN-D4 2.6, CCSD(T) 2.1 (on 81). Between like-charged cases that differ only in the ion or the ligand, the 1548 changes were off by 55% of their measured mean size, and 90% of the 1221 of a power of ten or more had the right sign. Within one oxidation state, the 563 changes were off by 80% of their measured mean size, and 85% of the 362 of a power of ten or more had the right sign. The check of ωB97M-V, whose marks were 2 powers of ten, 50% and 85%, was missed. For the 29 with this case's charges, the mean error was +0.0, with a standard deviation of 1.6. For the 7 with this ion, the mean error was −0.4, with a standard deviation of 1.8. For the 13 with this ligand, the mean error was −0.9, with a standard deviation of 1.4.", "scatter": "Independent searches of one solute's outer waters scatter by about 6 kJ/mol, which here is a standard deviation of about 1.4 in the value.", "pKa": {"ωB97M-V": 11.9, "PBE0-D3(BJ)": 7.7, "r²SCAN-D4": 9.1}, "agreement": "The 3 methods agree in sign, and span 4.2, or 35% of ωB97M-V's value. They share the structures and the model of the water, whose errors aren't in that spread."}, {"model": "with no outer waters", "equation": "[Cd(C₆H₅O₇)(H₂O)₅]⁻ ⇌ [Cd(C₆H₅O₇)(OH)(H₂O)]²⁻ + 3 H₂O + H⁺", "known_error": "Against 184 pKa values of complexes and oxoacids that were measured, or follow from measured constants, ωB97M-V's values with no outer waters were 3.7 powers of ten off on average (61% of their mean size), with a mean error of −1.6. The other methods' average misses were: PBE0-D3(BJ) 3.7, r²SCAN-D4 3.6, LC-ωPBE-D3(BJ) 3.8, CCSD(T) 4.3 (on 98). Between like-charged cases that differ only in the ion or the ligand, the 1583 changes were off by 91% of their measured mean size, and 87% of the 1256 of a power of ten or more had the right sign. Within one oxidation state, the 564 changes were off by 118% of their measured mean size, and 85% of the 363 of a power of ten or more had the right sign. The check of ωB97M-V, whose marks were 2 powers of ten, 50% and 85%, was missed. For the 29 with this case's charges, the mean error was +2.8, with a standard deviation of 2.9. For the 7 with this ion, the mean error was +0.0, with a standard deviation of 1.5. For the 13 with this ligand, the mean error was −1.4, with a standard deviation of 2.1.", "pKa": {"ωB97M-V": 9.2, "PBE0-D3(BJ)": 10.6, "r²SCAN-D4": 11.9, "LC-ωPBE-D3(BJ)": 9.2}, "agreement": "The 4 methods agree in sign, and span 2.7, or 29% of ωB97M-V's value. They share the structures and the model of the water, whose errors aren't in that spread.", "in_another_continuum": {"ωB97M-V in C-PCM": 10.5}}], "free_energy's_parts_kJ_per_mol": {"ωB97M-V energy in a vacuum": 1688.3, "ωB97M-V SMD solvation": -378.0, "the protons' cited hydration": -1112.5, "B3LYP-D4 nuclear motion, with spin and symmetry": -145.3, "total with no outer waters": 52.6, "ωB97M-V change to the model with outer waters": 15.6, "total with 12 outer waters": 68.1}, "species": [{"species": "[Cd(C₆H₅O₇)(H₂O)₅]⁻", "spin": "singlet", "coordination_number": 7, "shape": "capped trigonal prismatic", "opposite_each_other": ["H₂O and H₂O", "H₂O and carboxyl O (like atom 2) of C₆H₅O₇"], "bonds_to_the_centre": [{"donor": "carboxyl O (like atom 2) of C₆H₅O₇", "B3LYP-D4_lengths_Å": [2.294], "ωB97M-V_bond_orders": [0.12]}, {"donor": "alcohol OH of C₆H₅O₇", "B3LYP-D4_lengths_Å": [2.453], "ωB97M-V_bond_orders": [0.08]}, {"donor": "H₂O", "B3LYP-D4_lengths_Å": [2.385, 2.389, 2.402, 2.407, 2.456], "ωB97M-V_bond_orders": [0.09, 0.1, 0.1, 0.09, 0.07]}], "ωB97M-V_charges_e": {"Cd": 1.59, "C₆H₅O₇": -2.65, "H₂O, on average": 0.01}, "the_ligands'_movable_protons_are_on": {"alcohol O, bound to the centre": 1}, "most_positive_proton": {"on": "O", "ωB97M-V_charge_e": 0.427, "B3LYP-D4_bond_length_Å": 0.971}, "ωB97M-V_levels_eV": {"highest filled": -9.525, "lowest empty": 0.532}, "ωB97M-V_dipole_D": 24.45, "ωB97M-V_SMD_solvation_energy_kJ_per_mol": -481.1, "B3LYP-D4_zero_point_energy_kJ_per_mol": 628.8, "symmetry_number": 0.5, "searched": {"relaxations by the learned potential": 924, "constitutions ranked by DFT": 96, "forms that DFT began to relax": 24}, "other_forms": [{"form": "[Cd(C₆H₅O₇)(H₂O)₃]⁻", "spin": "singlet", "shape": "octahedral", "donors": {"alcohol OH of C₆H₅O₇": 1, "carboxyl O (like atom 4) of C₆H₅O₇": 1, "carboxyl O (like atom 2) of C₆H₅O₇": 1, "H₂O": 3}, "the_ligands'_movable_protons_are_on": {"alcohol O, bound to the centre": 1}, "free_energy_above_it_with_no_outer_waters_kJ_per_mol": {"ωB97M-V": -12.5, "PBE0-D3(BJ)": -16.0, "r²SCAN-D4": -4.3, "LC-ωPBE-D3(BJ)": -25.4}}, {"form": "[Cd(C₆H₅O₇)(H₂O)₄]⁻", "spin": "singlet", "shape": "capped octahedral", "donors": {"alcohol OH of C₆H₅O₇": 1, "carboxyl O (like atom 4) of C₆H₅O₇": 1, "carboxyl O (like atom 2) of C₆H₅O₇": 1, "H₂O": 4}, "the_ligands'_movable_protons_are_on": {"alcohol O, bound to the centre": 1}, "free_energy_above_it_with_no_outer_waters_kJ_per_mol": {"ωB97M-V": -1.2, "PBE0-D3(BJ)": -1.1, "r²SCAN-D4": 3.1, "LC-ωPBE-D3(BJ)": -6.3}}], "B3LYP-D4_harmonic_wavenumbers_cm⁻¹": "55i 28 38 50 61 71 77 79 87 97 105 109 112 117 120 134 140 162 172 184 197 205 224 228 241 251 256 275 306 313 327 350 375 380 386 409 415 438 470 474 483 507 511 524 546 576 634 694 710 752 757 812 830 841 856 901 919 946 960 964 1070 1085 1143 1171 1261 1296 1305 1388 1410 1417 1426 1450 1478 1546 1569 1578 1589 1599 1604 1606 1611 3057 3080 3145 3158 3182 3241 3356 3473 3756 3757 3807 3807 3807 3833 3834", "B3LYP-D4_atoms_Å": "Cd 0.000 0.000 0.000; O 0.474 2.394 -0.250; C -0.680 3.239 -0.262; C -0.508 4.298 -1.373; C -0.235 3.691 -2.756; O 0.655 2.769 -2.802; O -0.849 4.125 -3.753; C -0.778 3.914 1.124; C -0.725 2.869 2.239; O -1.778 2.205 2.472; O 0.379 2.673 2.826; C -1.974 2.411 -0.552; O -1.869 1.151 -0.670; O -3.044 3.043 -0.675; H 0.365 4.920 -1.113; H -1.388 4.949 -1.411; H -1.718 4.478 1.179; H 0.066 4.609 1.224; O -1.476 -1.802 -0.779; O -1.239 -0.389 2.005; O 0.694 0.037 -2.304; O 1.592 0.472 1.736; O 1.396 -1.934 0.030; H 0.809 2.412 -1.188; H -1.093 -2.247 -1.552; H -2.263 -1.349 -1.124; H -1.495 0.528 2.296; H -2.074 -0.826 1.779; H 1.618 -0.237 -2.415; H 0.657 0.965 -2.634; H 2.427 0.772 1.345; H 1.222 1.272 2.189; H 2.287 -1.722 0.351; H 1.529 -2.298 -0.860", "forms_compared_with_outer_waters": {"about": "Each is from its own search, and as DFT left it. Their free energies are by ωB97M-V and the learned potential's vibrations, and are unsure by about 10 kJ/mol. ", "forms": [{"form": "[Cd(C₆H₅O₇)(H₂O)₅]⁻", "spin": "singlet", "shape": "pentagonal bipyramidal", "donors": {"alcohol OH of C₆H₅O₇": 1, "carboxyl O (like atom 2) of C₆H₅O₇": 1, "H₂O": 5}, "the_ligands'_movable_protons_are_on": {"alcohol O, bound to the centre": 1}, "free_energy_kJ_per_mol": 0}, {"form": "[Cd(C₆H₅O₇)(H₂O)₃]⁻", "spin": "singlet", "shape": "octahedral", "donors": {"alcohol OH of C₆H₅O₇": 1, "carboxyl O (like atom 4) of C₆H₅O₇": 1, "carboxyl O (like atom 2) of C₆H₅O₇": 1, "H₂O": 3}, "the_ligands'_movable_protons_are_on": {"alcohol O, bound to the centre": 1}, "free_energy_kJ_per_mol": 3}]}, "its_clusters_with_outer_waters": [{"hydrogen_bonds_given_to_the_outer_waters": 7, "hydrogen_bonds_taken_from_them": 11, "ωB97M-V_charge_on_them_e": -0.18, "B3LYP-D4_bonds_to_the_centre_Å": {"carboxyl O (like atom 2) of C₆H₅O₇": [2.262], "alcohol OH of C₆H₅O₇": [2.564], "H₂O": [2.346, 2.397, 2.41, 2.416, 2.444]}, "ωB97M-V_chemical_potential_less_that_with_no_outer_waters_kJ_per_mol": -39.7}], "the_first_cluster's_B3LYP-D4_atoms_Å": "Cd 0.000 0.000 0.000; O 0.643 2.479 0.114; C -0.465 3.364 0.232; C -0.293 4.533 -0.766; C -0.159 4.017 -2.205; O 0.780 3.180 -2.413; O -0.965 4.408 -3.085; C -0.498 3.868 1.692; C -0.367 2.704 2.669; O -1.406 2.038 2.956; O 0.783 2.420 3.119; C -1.790 2.624 -0.112; O -1.744 1.392 -0.371; O -2.850 3.298 -0.144; H 0.633 5.067 -0.502; H -1.136 5.227 -0.679; H -1.442 4.399 1.871; H 0.340 4.562 1.833; O -1.816 -1.330 -0.952; O -1.000 -0.530 2.113; O 1.072 0.419 -2.124; O 1.932 0.299 1.410; O 1.211 -1.991 -0.276; H 0.983 2.598 -0.807; H -1.455 -2.176 -1.296; H -2.142 -0.846 -1.749; H -1.131 0.357 2.527; H -1.919 -0.833 1.904; H 2.016 0.469 -1.824; H 0.860 1.335 -2.411; H 2.127 -0.557 1.859; H 1.676 0.948 2.093; H 1.497 -2.356 0.588; H 0.730 -2.681 -0.780; O -3.988 1.622 1.923; H -3.932 2.171 1.117; H -3.122 1.800 2.354; O -3.201 2.648 -2.989; H -3.357 2.796 -2.035; H -2.438 3.237 -3.175; O -0.327 -3.333 -2.131; H -0.243 -2.710 -2.901; H -0.532 -4.207 -2.496; O -1.647 1.014 5.551; H -1.630 1.369 4.635; H -0.704 0.819 5.710; O 3.465 0.732 -0.863; H 4.116 0.017 -0.926; H 3.044 0.620 0.020; O 3.078 3.559 2.116; H 2.233 3.191 2.469; H 3.025 3.382 1.165; O 0.343 -1.815 4.155; H -0.238 -1.443 3.450; H 0.699 -1.007 4.591; O 2.201 -2.290 2.282; H 1.576 -2.238 3.056; H 3.016 -2.698 2.610; O -3.529 -1.078 1.256; H -3.763 -0.128 1.372; H -3.098 -1.150 0.377; O -2.614 -0.027 -3.256; H -3.411 -0.397 -3.664; H -2.791 0.946 -3.171; O 1.149 0.646 5.148; H 1.040 1.292 4.401; H 1.991 0.865 5.572; O -0.154 -1.286 -3.923; H -1.035 -0.863 -3.827; H 0.415 -0.723 -3.349"}, {"species": "[Cd(C₆H₅O₇)(OH)(H₂O)]²⁻", "spin": "singlet", "coordination_number": 5, "shape": "irregular, and nearest to trigonal bipyramidal", "opposite_each_other": ["H₂O and carboxyl O (like atom 4) of C₆H₅O₇"], "bonds_to_the_centre": [{"donor": "carboxyl O (like atom 2) of C₆H₅O₇", "B3LYP-D4_lengths_Å": [2.245], "ωB97M-V_bond_orders": [0.12]}, {"donor": "alcohol OH of C₆H₅O₇", "B3LYP-D4_lengths_Å": [2.305], "ωB97M-V_bond_orders": [0.09]}, {"donor": "carboxyl O (like atom 4) of C₆H₅O₇", "B3LYP-D4_lengths_Å": [2.349], "ωB97M-V_bond_orders": [0.09]}, {"donor": "OH", "B3LYP-D4_lengths_Å": [2.099], "ωB97M-V_bond_orders": [0.3]}, {"donor": "H₂O", "B3LYP-D4_lengths_Å": [2.511], "ωB97M-V_bond_orders": [0.06]}], "ωB97M-V_charges_e": {"Cd": 1.55, "C₆H₅O₇": -2.76, "OH": -0.8, "H₂O": 0.01}, "the_ligands'_movable_protons_are_on": {"alcohol O, bound to the centre": 1}, "most_positive_proton": {"on": "O", "ωB97M-V_charge_e": 0.421, "B3LYP-D4_bond_length_Å": 0.97}, "ωB97M-V_levels_eV": {"highest filled": -9.472, "lowest empty": 0.704}, "ωB97M-V_dipole_D": 10.96, "ωB97M-V_SMD_solvation_energy_kJ_per_mol": -766.7, "B3LYP-D4_zero_point_energy_kJ_per_mol": 401.8, "symmetry_number": 0.5, "searched": {"relaxations by the learned potential": 308, "constitutions ranked by DFT": 32, "forms that DFT began to relax": 9}, "other_forms": [{"form": "[Cd(C₆H₅O₇)(OH)]²⁻", "spin": "singlet", "shape": "tetrahedral", "donors": {"alcohol OH of C₆H₅O₇": 1, "carboxyl O (like atom 4) of C₆H₅O₇": 1, "carboxyl O (like atom 2) of C₆H₅O₇": 1, "OH": 1}, "the_ligands'_movable_protons_are_on": {"alcohol O, bound to the centre": 1}, "free_energy_above_it_with_no_outer_waters_kJ_per_mol": {"ωB97M-V": -0.9, "PBE0-D3(BJ)": -5.4, "r²SCAN-D4": 1.7, "LC-ωPBE-D3(BJ)": -7.0}}, {"form": "[Cd(C₆H₅O₇)(OH)(H₂O)₂]²⁻", "spin": "singlet", "shape": "trigonal bipyramidal", "donors": {"alcohol OH of C₆H₅O₇": 1, "carboxyl O (like atom 2) of C₆H₅O₇": 1, "OH": 1, "H₂O": 2}, "the_ligands'_movable_protons_are_on": {"alcohol O, bound to the centre": 1}, "free_energy_above_it_with_no_outer_waters_kJ_per_mol": {"ωB97M-V": 19.2, "PBE0-D3(BJ)": 17.5, "r²SCAN-D4": 15.5, "LC-ωPBE-D3(BJ)": 21.4}}], "B3LYP-D4_harmonic_wavenumbers_cm⁻¹": "32 45 51 56 69 72 84 96 113 127 139 144 164 205 217 227 246 270 310 321 376 393 407 439 458 528 551 574 611 617 681 717 728 748 831 842 893 908 947 951 1011 1072 1094 1166 1196 1274 1305 1316 1381 1389 1402 1422 1425 1476 1563 1582 1607 1615 3040 3053 3056 3120 3156 3655 3803 3815", "B3LYP-D4_atoms_Å": "Cd 0.000 0.000 0.000; O -0.649 -2.049 -0.833; C -0.409 -3.043 0.176; C -1.660 -3.135 1.054; C -2.113 -1.877 1.812; O -1.596 -0.740 1.557; O -3.022 -2.042 2.660; C -0.139 -4.376 -0.549; C 1.026 -4.305 -1.549; O 1.746 -5.314 -1.710; O 1.168 -3.208 -2.193; C 0.829 -2.688 1.068; O 1.325 -1.517 0.991; O 1.259 -3.581 1.822; H -2.505 -3.435 0.413; H -1.529 -3.940 1.792; H 0.040 -5.179 0.176; H -1.044 -4.640 -1.122; O -0.239 2.055 -0.351; O 1.727 -0.270 -1.803; H -0.004 -2.294 -1.565; H -0.957 2.373 0.215; H 1.758 -1.229 -1.986; H 1.469 0.135 -2.645", "forms_compared_with_outer_waters": {"about": "Each is from its own search, and as DFT left it. Their free energies are by ωB97M-V and the learned potential's vibrations, and are unsure by about 10 kJ/mol. ", "forms": [{"form": "[Cd(C₆H₅O₇)(OH)(H₂O)₂]²⁻", "spin": "singlet", "shape": "octahedral", "donors": {"alcohol OH of C₆H₅O₇": 1, "carboxyl O (like atom 4) of C₆H₅O₇": 1, "carboxyl O (like atom 2) of C₆H₅O₇": 1, "OH": 1, "H₂O": 2}, "the_ligands'_movable_protons_are_on": {"alcohol O, bound to the centre": 1}, "free_energy_kJ_per_mol": 0}, {"form": "[Cd(C₆H₅O₇)(OH)(H₂O)₃]²⁻", "spin": "singlet", "shape": "octahedral", "donors": {"alcohol OH of C₆H₅O₇": 1, "carboxyl O (like atom 2) of C₆H₅O₇": 1, "OH": 1, "H₂O": 3}, "the_ligands'_movable_protons_are_on": {"alcohol O, bound to the centre": 1}, "free_energy_kJ_per_mol": 22}]}, "its_clusters_with_outer_waters": [{"its_form_in_this_cluster": {"form": "[Cd(C₆H₅O₇)(OH)(H₂O)₂]²⁻", "spin": "singlet", "shape": "octahedral", "donors": {"alcohol OH of C₆H₅O₇": 1, "carboxyl O (like atom 4) of C₆H₅O₇": 1, "carboxyl O (like atom 2) of C₆H₅O₇": 1, "OH": 1, "H₂O": 2}, "the_ligands'_movable_protons_are_on": {"alcohol O, bound to the centre": 1}}, "hydrogen_bonds_given_to_the_outer_waters": 4, "hydrogen_bonds_taken_from_them": 11, "ωB97M-V_charge_on_them_e": -0.6, "B3LYP-D4_bonds_to_the_centre_Å": {"carboxyl O (like atom 2) of C₆H₅O₇": [2.304], "carboxyl O (like atom 4) of C₆H₅O₇": [2.372], "alcohol OH of C₆H₅O₇": [2.399], "OH": [2.181], "H₂O": [2.357, 2.419]}, "ωB97M-V_chemical_potential_less_that_with_no_outer_waters_kJ_per_mol": -58.3}], "the_first_cluster's_B3LYP-D4_atoms_Å": "Cd 0.000 0.000 0.000; O -0.916 -2.154 -0.527; C -0.537 -3.091 0.493; C -1.553 -3.013 1.635; C -1.788 -1.658 2.301; O -1.035 -0.669 2.027; O -2.728 -1.591 3.130; C -0.549 -4.505 -0.127; C 0.457 -4.636 -1.270; O 1.227 -5.630 -1.310; O 0.459 -3.694 -2.126; C 0.901 -2.770 1.000; O 1.439 -1.699 0.594; O 1.462 -3.592 1.761; H -2.525 -3.373 1.264; H -1.249 -3.713 2.428; H -0.363 -5.260 0.644; H -1.557 -4.678 -0.537; O -1.309 1.723 -0.277; O 0.826 0.279 -2.190; H -0.471 -2.484 -1.356; H -1.549 2.020 0.619; H 1.790 0.064 -2.247; H 0.751 1.258 -2.291; O 4.198 -3.509 1.133; H 4.368 -2.574 0.918; H 3.262 -3.513 1.442; O 3.449 -0.501 -2.291; H 3.314 -1.445 -2.597; H 4.017 -0.085 -2.955; O 1.801 1.343 0.899; H 2.635 0.835 0.758; H 1.891 2.142 0.357; O 3.838 -0.550 0.465; H 3.875 -0.497 -0.516; H 3.014 -1.074 0.618; O 0.191 2.969 -2.021; H 0.880 3.483 -1.576; H -0.400 2.617 -1.281; O -4.218 -3.781 3.761; H -4.782 -3.489 4.493; H -3.675 -2.985 3.528; O 1.952 -6.362 1.314; H 1.704 -6.291 0.366; H 1.767 -5.456 1.632; O -1.788 1.877 2.663; H -2.723 1.881 2.914; H -1.567 0.921 2.527; O 3.974 -4.900 -1.279; H 3.053 -5.238 -1.274; H 4.069 -4.422 -0.421; O 2.969 -3.015 -3.045; H 2.035 -3.232 -2.806; H 3.483 -3.630 -2.470; O -3.655 -1.573 -0.930; H -3.607 -0.625 -1.197; H -2.721 -1.826 -0.781; O -3.458 1.105 -1.613; H -3.228 1.219 -2.547; H -2.620 1.362 -1.099"}], "run_times": ["a search by a learned potential (OrbMol-v2, with a cheap continuum), with single points by B3LYP-D4 in C-PCM water in PySCF (31 atoms): 1,103 s on 16 vCPUs (AMD EPYC).", "relaxation of the likeliest forms by B3LYP-D4 in C-PCM water, in PySCF, 4 runs (28 to 37 atoms): 1,178 to 2,250 s each on 16 vCPUs (AMD EPYC).", "a search by a learned potential (OrbMol-v2, with a cheap continuum), with single points and forces by B3LYP-D4 in C-PCM water in PySCF, 3 runs (34 to 37 atoms): 1,047 to 1,360 s each on 16 vCPUs (AMD EPYC, Intel Xeon).", "a search by a learned potential (OrbMol-v2, with a cheap continuum), with single points by B3LYP-D4 in C-PCM water in PySCF (3 atoms): 18 s on 8 vCPUs (AMD EPYC).", "relaxation of the likeliest forms by B3LYP-D4 in C-PCM water, in PySCF (3 atoms): 17 s on 4 vCPUs (AMD EPYC).", "vibrations by B3LYP-D4 in C-PCM water, in PySCF (3 atoms): 5 s on 4 vCPUs (AMD EPYC).", "def2-TZVPD single points in PySCF, in four functionals in SMD water, and in ωB97M-V also in C-PCM and a vacuum (3 atoms): 11 s on 4 vCPUs (AMD EPYC).", "def2-TZVPD single points in PySCF, in four functionals in SMD water, and in ωB97M-V also in C-PCM and a vacuum, 10 runs (21 to 31 atoms): 644 to 1,436 s each on 8 vCPUs (AMD EPYC, Intel Xeon).", "def2-TZVPD single points in PySCF, in four functionals in SMD water, and in ωB97M-V also in C-PCM and a vacuum, 4 runs (34 atoms): 814 to 867 s each on 16 vCPUs (AMD EPYC, Intel Xeon).", "vibrations by B3LYP-D4 in C-PCM water, in PySCF, 2 runs (31 to 34 atoms): 1,269 to 1,658 s each on 32 vCPUs (AMD EPYC).", "vibrations by B3LYP-D4 in C-PCM water, in PySCF, 4 runs (21 to 28 atoms): 590 to 1,581 s each on 16 vCPUs (AMD EPYC, Intel Xeon).", "a search of outer waters by a learned potential (OrbMol-v2, with a cheap continuum), 5 runs (60 to 70 atoms): 921 to 2,177 s each on 32 vCPUs (AMD EPYC, Intel Xeon).", "relaxation with outer waters by B3LYP-D4 in C-PCM water, in PySCF, 5 runs (60 to 70 atoms): 1,037 to 2,956 s each on 32 vCPUs (AMD EPYC, Intel Xeon).", "def2-TZVPD single points in PySCF, in three functionals in SMD water, 2 runs (69 to 70 atoms): 1,220 to 1,433 s each on 60 vCPUs (AMD EPYC).", "def2-TZVPD single points in PySCF, in three functionals in SMD water, 3 runs (60 to 64 atoms): 1,069 to 1,402 s each on 32 vCPUs (AMD EPYC).", "vibrations with outer waters by B3LYP-D4 in C-PCM water, in PySCF, 8 runs (60 to 70 atoms): 3,287 to 7,010 s each on 32 vCPUs (AMD EPYC, Intel Xeon).", "a search for forms with more bound waters by a learned potential (OrbMol-v2, with a cheap continuum), with single points by B3LYP-D4 in C-PCM water in PySCF (33 atoms): 237 s on 8 vCPUs (AMD EPYC)."]}